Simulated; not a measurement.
{"formula": "Mg8Zn2Al", "space_group": "Immm", "property": "electric field gradients and quadrupole couplings", "method": {"name": "r²SCAN", "program": "dft", "known_error": "In our tests on 74 crystals, 83 quadrupole couplings of various elements lay typically 10% from the measured ones, and within 25% four times in five, though small ones can be far off."}, "notes": ["The gradients are for atoms at rest. Vzz is the tensor's principal value of largest size. A coupling is the size of eQVzz/h, for the isotope's tabulated quadrupole moment Q (Stone, IAEA, INDC(NDS)-0833, 2021). A site's number counts its element's sites in the structure's order."], "caution": "Some of these results are doubtful; see the notes after them.", "values": {"sites": {"Mg1": {"Vzz_1e21_V_per_m2": -0.86, "asymmetry": 0.82, "isotope": "25Mg", "quadrupole_coupling_size_MHz": 4.16, "highest_NQR_line_MHz": 1.13}, "Mg2": {"Vzz_1e21_V_per_m2": 0.45, "asymmetry": 0.02, "isotope": "25Mg", "quadrupole_coupling_size_MHz": 2.18, "highest_NQR_line_MHz": 0.653}, "Mg3": {"Vzz_1e21_V_per_m2": 0.75, "asymmetry": 0.21, "isotope": "25Mg", "quadrupole_coupling_size_MHz": 3.59, "highest_NQR_line_MHz": 1.07}, "Zn": {"Vzz_1e21_V_per_m2": -0.96, "asymmetry": 0.81, "isotope": "67Zn", "quadrupole_coupling_size_MHz": 2.82, "highest_NQR_line_MHz": 0.77}, "Al": {"Vzz_1e21_V_per_m2": -0.42, "asymmetry": 0.46, "Vzz_axis": "along b", "isotope": "27Al", "quadrupole_coupling_size_MHz": 1.48, "highest_NQR_line_MHz": 0.426}}}, "structure": {"cell": {"a": 4.519, "b": 7.242, "c": 13.625}, "sites": [["Mg", "4g", 0, 0.2947, 0], ["Mg", "4i", 0, 0, 0.1558], ["Mg", "8l", 0, 0.2228, 0.34], ["Zn", "4j", 0.5, 0, 0.3154], ["Al", "2b", 0, 0.5, 0.5]], "relaxed_in": "r²SCAN", "starting_structure": "a calculated one from the Alexandria database"}, "ground_state": {"method": "r²SCAN", "program": "dft", "energy_above_hull_meV_per_atom": 38, "magnetic_order": "none"}, "notes_on_the_results": {"notes": ["At Al, a coarser mesh of k-points changes the gradient by 16%.", "By Löwdin's projections, Al's p orbital along the axis of Vzz holds 1.31 electrons, and the two across it 1.26 each on average. These counts move charge from anions to cations, so they compare only between sites with like neighbours, and to about 0.03 electron. In our tests an imbalance of under 0.2 electron followed the gradient poorly.", "At Mg1, Mg2, Mg3 and Zn, a coarser mesh of k-points may change the gradient by up to a quarter, or by 0.04 × 10²¹ V/m² where it is small.", "Where the asymmetry is near 1, Vzz's sign and axis say little."]}, "run_times": {"this_property": ["r²SCAN single point with electric field gradients (11 atoms, 960 k-points): 12 s on 16 vCPUs (AMD EPYC).", "r²SCAN single point with electric field gradients (11 atoms, 432 k-points): 19 s on 4 vCPUs (AMD EPYC).", "r²SCAN single point (11 atoms, 432 k-points): 30 s on 4 vCPUs (Intel Xeon).", "Together these used 6.5 vCPU-minutes."]}}